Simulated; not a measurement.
{"material": "amorphous SiO₂/largely crystalline HfO₂ with an oxide layer of 75% Dy and 25% Sm", "family": "dipole layers between amorphous silica and largely crystalline hafnia", "design": {"dopant": "Dy", "codopant": "Sm", "share": 25}, "added_cations_1e14_per_cm2": {"Dy": 5.44, "Sm": 1.81}, "method": "Learned potentials made this structure. NEP89 quenched the two films, and PET-MAD relaxed them, and then, with every mass set to 25 u, melted the middle of the stack at 5000 K, held it at 3200 K for 4.5 ps, cooled it to 1400 K in 9 ps and then to 100 K, and relaxed it. r²SCAN in our DFT code at 500 eV (PAW, Γ point, dipole correction) then relaxed it for up to 12 steps, towards 0.12 eV/Å. Atoms tagged 0 stayed where the potentials put them, and those tagged 2 moved as one body. The undoped stacks' and crystalline oxides' values were calculated beforehand in our DFT code, with the same PAW files. A threshold shift is the vacuum step of a blank, which is the same stack with a layer of HfO₂, less this stack's. The learned potential is poor for open 4f shells, so it melted Y in place of Dy, and only the DFT relaxation tells the two apart. There Dy is trivalent, with its 4f electrons held in the core, so their levels are left out of the gap. The learned potential is poor for open 4f shells, so it melted Y in place of Sm, and only the DFT relaxation tells the two apart. There Sm is trivalent, with its 4f electrons held in the core, so their levels are left out of the gap.", "check_against_measurements": "This method missed its check: for six elements, differences between mean shifts were 0.32 V off, where 0.25 was allowed and predicting no change gives 0.44. That supports a large change's direction, and not its size. The other quantities are unchecked. Measured with Dy alone, in other stacks: about −0.25 V from a 1 nm cap, of which an unknown share reached the interface (Van Elshocht et al., Journal of Vacuum Science and Technology B 27, 209, 2009). No measured shift was compared for Sm.", "limits": "There is no silicon channel, gate metal or fixed charge, and the layer was put at the interface by hand. The potentials have no explicit long-range electrostatics. PET-MAD's energies favour large dipoles more than r²SCAN's do, so it probably exaggerates differences between layers. The slab's free faces can set its gap. The melt's height is fixed by an assumed volume for each oxide, which the added thickness mostly repeats.", "note": "This is one small glass. Its step scatters from glass to glass by 0.6 to 1.2 V, depending on the layer, so only the mean of many is a prediction. A state's shares are as our DFT code divides it among the atoms, and another division would give other shares.", "caution": "Some of these results are doubtful; see the notes after them.", "zero_of_the_shifts": "The blank only adds HfO₂ to HfO₂, which should shift nothing, yet its vacuum step lies 0.26 ± 0.05 V from that of the stack with no layer, for an unknown cause. So the zero of these shifts is unsure by about that much, and those from the blank were mostly more negative than the measured ones.", "threshold_shift_of_all_cells_V": {"mean": -0.396, "standard_error": 0.062, "cells": 128, "mean_from_the_stack_with_no_layer": -0.131}, "r2SCAN": {"vacuum_step_hafnia_less_silica_eV": -1.263, "slab_gap_eV": 4.219, "highest_filled_state_shares": {"O": 0.95, "Si": 0.0, "Hf": 0.02, "Sm": 0.0, "Dy": 0.02}, "lowest_empty_state_shares": {"O": 0.39, "Si": 0.0, "Hf": 0.61, "Sm": 0.0, "Dy": 0.0}, "threshold_shift_V": -0.381, "largest_force_left_eV_per_angstrom": 0.1, "dopants": {"Dy": {"effective_coordination_number": 5.45, "oxygen_bond_angstrom": 2.277, "share_of_its_oxygens_on_Si": 0.37, "share_of_its_oxygens_on_Hf": 0.67}, "Sm": {"effective_coordination_number": 4.28, "oxygen_bond_angstrom": 2.267, "share_of_its_oxygens_on_Si": 0.5, "share_of_its_oxygens_on_Hf": 0.4}}, "Si_O_Si_bridges": 41, "oxygens_on_one_Si": 14, "O_O_bonds": 0}, "structure_from_the_learned_potentials": {"cell_angstrom": [10.5, 10.5, 29.0], "elements": "O O O O O O Si Si Si O O O Si O Si Si Si Si O O O O O Si O O O Si O O Si O O O Si O O O Si O O Si O O O O O Si Si O Si O O O O O Si O O Si O Si O Si Si Si O O Si O O O O Hf Hf O Hf Hf O O Hf O O O Hf O O O O O O O Hf O Hf O O O O O Hf Hf O O O Hf Hf Hf O Hf O Hf O O O Hf O Hf O O O O O Hf O O O O O Hf O O Hf O Hf O O O Hf O O Hf Hf O O O Sm O Dy Dy O O O O Sm Dy Dy O O O Dy Dy O O", "tags": "11001100000011010001100001110101101101101100000100001011100001010101011112222112122221212122212121222122211211112112121221211112221211111111221211111111111111111111", "positions_angstrom": [[8.626, 4.201, 11.895], [3.159, 5.173, 10.369], [2.245, 6.961, 5.865], [9.739, 0.756, 5.078], [1.156, 1.091, 10.963], [6.826, 10.278, 10.121], [4.377, 3.445, 6.646], [8.325, 4.834, 6.427], [2.793, 5.748, 6.793], [3.972, 4.904, 6.014], [1.731, 2.239, 8.716], [9.006, 8.667, 5.406], [5.941, 9.86, 13.139], [5.589, 8.995, 16.875], [6.05, 4.673, 8.654], [7.702, 0.485, 11.238], [5.438, 9.182, 6.482], [8.047, 7.608, 6.203], [8.058, 1.578, 6.849], [3.729, 3.721, 12.576], [3.722, 7.691, 10.513], [2.16, 9.079, 7.616], [0.265, 2.458, 6.655], [9.608, 6.411, 8.438], [4.755, 3.789, 8.206], [7.278, 4.084, 9.62], [5.006, 6.296, 12.36], [0.219, 10.231, 11.081], [3.973, 8.956, 5.807], [7.31, 2.026, 11.542], [6.451, 1.424, 6.727], [4.287, 0.511, 10.118], [1.827, 5.766, 12.688], [10.213, 9.863, 7.285], [8.764, 4.293, 10.278], [9.909, 3.132, 9.869], [1.187, 9.284, 5.208], [5.497, 5.991, 9.384], [4.066, 2.745, 16.562], [9.506, 5.06, 7.539], [9.36, 5.795, 9.926], [2.594, 4.67, 11.812], [5.422, 9.258, 8.126], [1.712, 4.614, 7.265], [3.032, 2.526, 6.532], [6.487, 8.022, 6.076], [5.645, 2.652, 6.015], [3.919, 6.367, 9.603], [9.346, 2.083, 5.989], [3.34, 6.514, 8.106], [2.411, 8.58, 6.08], [6.914, 4.845, 7.273], [7.521, 10.267, 12.726], [8.411, 7.38, 7.812], [0.603, 9.336, 9.799], [9.237, 0.304, 10.846], [0.901, 2.524, 10.126], [0.404, 7.352, 8.209], [8.251, 6.157, 5.49], [1.647, 2.975, 7.287], [6.047, 0.08, 5.923], [4.374, 7.715, 12.028], [5.942, 1.275, 8.26], [8.045, 2.92, 12.732], [10.173, 9.781, 5.664], [5.507, 0.023, 9.191], [8.738, 3.546, 5.505], [5.49, 8.877, 11.945], [0.667, 8.96, 8.229], [6.996, 3.422, 13.857], [0.346, 9.554, 12.546], [4.952, 0.636, 13.164], [5.028, 3.86, 15.832], [2.028, 4.408, 22.389], [9.025, 4.402, 22.396], [0.276, 0.267, 22.098], [0.281, 6.992, 23.491], [7.256, 8.112, 19.748], [8.959, 7.064, 19.579], [7.279, 5.517, 22.111], [7.5, 8.639, 16.016], [7.279, 0.268, 22.105], [5.53, 5.848, 23.922], [0.26, 2.989, 21.907], [3.777, 1.739, 23.49], [9.176, 1.762, 20.054], [2.026, 0.599, 23.908], [0.044, 9.38, 18.094], [5.525, 3.036, 23.875], [0.233, 1.491, 17.986], [2.036, 8.292, 23.854], [3.795, 8.241, 21.902], [0.272, 1.74, 23.49], [6.099, 6.755, 19.067], [3.786, 6.994, 23.49], [8.963, 4.251, 20.058], [9.032, 8.289, 23.868], [7.726, 6.811, 16.901], [2.032, 5.852, 23.914], [2.019, 3.038, 23.857], [5.531, 9.654, 22.386], [0.201, 8.173, 19.685], [9.028, 0.594, 23.915], [3.78, 0.268, 22.096], [5.536, 8.29, 23.865], [7.379, 3.057, 19.722], [5.779, 0.106, 18.038], [5.531, 4.403, 22.398], [5.637, 6.416, 15.338], [3.814, 3.144, 19.856], [2.086, 4.218, 20.252], [5.864, 5.835, 17.301], [5.522, 0.594, 23.913], [9.048, 3.752, 16.315], [1.544, 5.064, 15.959], [7.275, 1.74, 23.498], [4.928, 1.494, 19.495], [9.027, 9.653, 22.388], [2.006, 8.588, 15.521], [9.034, 5.846, 23.919], [3.785, 2.989, 21.909], [9.068, 9.544, 20.272], [3.783, 5.516, 22.106], [9.345, 0.09, 14.285], [0.338, 0.802, 15.283], [5.592, 4.029, 20.298], [3.559, 10.187, 17.938], [9.018, 3.037, 23.873], [7.273, 2.987, 21.912], [2.029, 9.658, 22.382], [6.103, 9.006, 14.488], [0.277, 5.514, 22.105], [3.497, 10.45, 19.844], [1.902, 9.349, 20.278], [0.494, 2.751, 19.714], [7.013, 4.211, 17.983], [7.635, 9.412, 18.108], [5.534, 9.585, 20.026], [2.19, 5.428, 17.707], [3.877, 6.467, 17.308], [0.275, 8.239, 21.905], [7.283, 6.994, 23.497], [9.144, 0.337, 18.65], [7.285, 8.238, 21.907], [9.141, 1.995, 13.46], [3.599, 3.679, 17.899], [1.601, 10.356, 16.794], [2.288, 1.629, 19.886], [9.175, 5.378, 18.034], [1.263, 7.731, 13.684], [7.405, 1.512, 18.26], [2.696, 2.088, 16.045], [7.962, 0.351, 15.742], [3.339, 8.161, 13.226], [3.6, 1.548, 11.801], [7.25, 2.636, 16.09], [4.168, 8.047, 15.538], [5.213, 1.585, 16.755], [0.901, 6.702, 18.539], [0.572, 4.029, 18.166], [0.54, 3.024, 16.11], [5.309, 4.834, 13.83], [9.163, 8.64, 14.824], [1.672, 3.41, 11.228]]}, "structure_after_r2SCAN": {"cell_angstrom": [10.5, 10.5, 29.0], "elements": "O O O O O O Si Si Si O O O Si O Si Si Si Si O O O O O Si O O O Si O O Si O O O Si O O O Si O O Si O O O O O Si Si O Si O O O O O Si O O Si O Si O Si Si Si O O Si O O O O Hf Hf O Hf Hf O O Hf O O O Hf O O O O O O O Hf O Hf O O O O O Hf Hf O O O Hf Hf Hf O Hf O Hf O O O Hf O Hf O O O O O Hf O O O O O Hf O O Hf O Hf O O O Hf O O Hf Hf O O O Sm O Dy Dy O O O O Sm Dy Dy O O O Dy Dy O O", "tags": "11001100000011010001100001110101101101101100000100001011100001010101011112222112122221212122212121222122211211112112121221211112221211111111221211111111111111111111", "positions_angstrom": [[8.71, 4.1, 11.845], [3.183, 5.089, 10.326], [2.245, 6.961, 5.865], [9.739, 0.756, 5.078], [1.145, 1.134, 10.962], [6.851, 10.204, 10.039], [4.377, 3.445, 6.646], [8.325, 4.834, 6.427], [2.793, 5.748, 6.793], [3.972, 4.904, 6.014], [1.731, 2.239, 8.716], [9.006, 8.667, 5.406], [6.113, 9.617, 13.013], [5.684, 8.712, 16.555], [6.05, 4.673, 8.654], [7.759, 0.412, 11.112], [5.438, 9.182, 6.482], [8.047, 7.608, 6.203], [8.058, 1.578, 6.849], [3.633, 3.561, 12.474], [3.642, 7.65, 10.453], [2.16, 9.079, 7.616], [0.265, 2.458, 6.655], [9.608, 6.411, 8.438], [4.755, 3.789, 8.206], [7.262, 4.081, 9.63], [4.792, 6.271, 12.419], [0.231, 10.262, 11.004], [3.973, 8.956, 5.807], [7.349, 1.932, 11.46], [6.451, 1.424, 6.727], [4.312, 0.457, 10.144], [1.881, 5.761, 12.647], [10.213, 9.863, 7.285], [8.777, 4.253, 10.225], [9.849, 3.073, 9.728], [1.187, 9.284, 5.208], [5.499, 5.985, 9.395], [4.116, 2.44, 16.314], [9.506, 5.06, 7.539], [9.362, 5.777, 9.92], [2.552, 4.615, 11.752], [5.422, 9.258, 8.126], [1.712, 4.614, 7.265], [3.032, 2.526, 6.532], [6.487, 8.022, 6.076], [5.645, 2.652, 6.015], [3.908, 6.318, 9.589], [9.346, 2.083, 5.989], [3.34, 6.514, 8.106], [2.411, 8.58, 6.08], [6.914, 4.845, 7.273], [7.659, 10.084, 12.548], [8.411, 7.38, 7.812], [0.692, 9.334, 9.787], [9.273, 0.304, 10.631], [0.859, 2.548, 10.091], [0.404, 7.352, 8.209], [8.251, 6.157, 5.49], [1.647, 2.975, 7.287], [6.047, 0.08, 5.923], [4.277, 7.711, 11.959], [5.942, 1.275, 8.26], [8.127, 2.796, 12.639], [10.173, 9.781, 5.664], [5.512, 0.011, 9.176], [8.738, 3.546, 5.505], [5.511, 8.752, 11.795], [0.667, 8.96, 8.229], [7.059, 3.282, 13.739], [0.287, 9.538, 12.44], [5.188, 0.423, 13.229], [5.062, 3.552, 15.576], [2.056, 4.035, 22.129], [9.053, 4.029, 22.135], [0.304, -0.107, 21.837], [0.31, 6.618, 23.23], [7.307, 7.781, 19.507], [8.987, 6.715, 19.339], [7.308, 5.144, 21.85], [7.637, 8.308, 15.806], [7.308, -0.105, 21.844], [5.559, 5.475, 23.661], [0.289, 2.615, 21.646], [3.806, 1.365, 23.23], [9.216, 1.411, 19.825], [2.054, 0.225, 23.647], [0.019, 9.036, 17.852], [5.553, 2.663, 23.614], [0.214, 1.179, 17.716], [2.065, 7.918, 23.593], [3.824, 7.867, 21.642], [0.301, 1.367, 23.229], [6.129, 6.444, 18.819], [3.814, 6.62, 23.229], [9.008, 3.897, 19.794], [9.06, 7.916, 23.607], [7.801, 6.479, 16.665], [2.06, 5.478, 23.653], [2.048, 2.665, 23.596], [5.56, 9.28, 22.125], [0.218, 7.825, 19.428], [9.056, 0.22, 23.655], [3.809, -0.105, 21.835], [5.564, 7.917, 23.605], [7.41, 2.722, 19.472], [5.826, -0.223, 17.784], [5.559, 4.029, 22.138], [5.7, 6.11, 15.153], [3.844, 2.765, 19.598], [2.118, 3.837, 20.006], [5.907, 5.506, 17.088], [5.551, 0.22, 23.653], [9.092, 3.458, 16.119], [1.612, 4.705, 15.716], [7.304, 1.366, 23.237], [4.948, 1.122, 19.256], [9.055, 9.279, 22.128], [2.05, 8.188, 15.422], [9.063, 5.473, 23.659], [3.814, 2.616, 21.648], [9.09, 9.196, 20.024], [3.812, 5.142, 21.845], [9.417, -0.128, 14.091], [0.47, 0.541, 14.999], [5.614, 3.668, 20.036], [3.681, 9.79, 17.7], [9.047, 2.663, 23.613], [7.302, 2.613, 21.652], [2.058, 9.284, 22.122], [6.342, 8.6, 14.222], [0.306, 5.141, 21.844], [3.556, 10.056, 19.6], [1.932, 8.982, 19.997], [0.53, 2.4, 19.451], [7.04, 3.869, 17.736], [7.672, 9.076, 17.872], [5.591, 9.228, 19.788], [2.232, 5.104, 17.449], [3.922, 6.144, 17.061], [0.304, 7.866, 21.644], [7.312, 6.62, 23.236], [9.16, 0.016, 18.406], [7.314, 7.864, 21.647], [9.199, 1.833, 13.355], [3.645, 3.356, 17.652], [1.664, 10.045, 16.618], [2.316, 1.244, 19.573], [9.251, 5.041, 17.802], [1.177, 7.634, 13.577], [7.43, 1.187, 18.044], [2.768, 1.778, 15.762], [8.053, 0.084, 15.578], [3.252, 8.326, 13.073], [3.595, 1.263, 11.988], [7.291, 2.35, 15.87], [4.231, 7.728, 15.313], [5.262, 1.296, 16.551], [0.899, 6.357, 18.265], [0.644, 3.692, 17.917], [0.57, 2.715, 15.86], [5.319, 4.617, 13.64], [9.36, 8.4, 14.644], [1.422, 3.567, 11.181]]}, "notes_on_the_results": {"known_limit": "Where our DFT code holds a lanthanide's 4f shell in the core, it uses pslibrary's PAW files with an added f projector. That projector was set by agreement with VASP, so a repeat in VASP isn't wholly independent. "}, "run_times": ["melt and quench of 2 cells with the learned potential PET-MAD, 64 runs (164 atoms): 2,102 to 5,793 s each on 4 vCPUs (AMD EPYC, Intel Xeon).", "r²SCAN relaxation in our DFT code, 128 runs (164 atoms): 162 to 1,256 s each on 16 vCPUs (AMD EPYC, Intel Xeon).", "HSE06 single point in our DFT code, 4 runs (164 atoms): 432 to 1,277 s each on 16 vCPUs (AMD EPYC, Intel Xeon)."]}